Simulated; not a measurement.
{"formula": "La2MnPd9", "space_group": "P4/mmm", "property": "Bader charges", "method": {"name": "r²SCAN, with Bader's analysis of the density", "program": "our DFT code", "known_error": "In our tests on over 100 crystals, our DFT code's and VASP's mean charges of an element differed by 0.01 e in the median, and by about 0.3 e at most, in perchlorates, where our DFT code's match a calculation with all the electrons."}, "notes": ["Sites are numbered by element in the order of the structure's list, and are given only where an element's atoms differ by 0.05 e or more.", "A Bader charge is not an oxidation state: in a salt it's usually smaller, and in an alloy it also counts how the atoms share the space.", "Our own script averages the atoms' charges, and gives any maximum of the density on a bond between two like atoms of a non-metal or metalloid to those atoms.", "Electrons between the atoms, as in an electride, count as an atom's unless the density has a maximum there.", "The remaining notes are on the crystal's structure and ground state.", "r²SCAN can give a metal moments that are too large, or that the real one lacks, and can choose the wrong order."], "caution": "The crystal's structure or ground state is in some doubt; see the notes after the results.", "structure": {"cell": {"a": 4.158, "c": 12.056}, "sites": [["La", "2g", 0, 0, 0.3217], ["Mn", "1a", 0, 0, 0], ["Pd", "1c", 0.5, 0.5, 0], ["Pd", "2e", 0, 0.5, 0.5], ["Pd", "2h", 0.5, 0.5, 0.3263], ["Pd", "4i", 0, 0.5, 0.1486]], "relaxed_in": "r²SCAN", "starting_structure": "a calculated one from the Alexandria database"}, "values": {"mean_charges_e": {"La": 1.47, "Mn": 0.95, "Pd": -0.43}, "charges_of_unlike_sites_e": {"Pd1": -0.27, "Pd2": -0.46, "Pd3": -0.48, "Pd4": -0.44}, "mean_basin_volumes_Å3": {"La": 17.9, "Mn": 11.4, "Pd": 17.9}}, "ground_state": {"method": "r²SCAN", "program": "our DFT code", "energy_above_hull_meV_per_atom": 31, "magnetic_order": "antiferromagnetic", "kind_of_order_is_decided_in_this_method": false}, "notes_on_the_results": {"notes": ["The remaining notes are on the crystal's structure and ground state.", "The magnetic order is undecided, since the lowest states are too close to rank with confidence."]}, "run_times": {"this_property": ["Our DFT code, r²SCAN single point with Bader charges (24 atoms, 200 k-points, spin-polarised): 1.7 min on 16 vCPUs (Intel Xeon)."]}}